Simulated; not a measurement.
{"formula": "Fr2ZrW3O12", "space_group": "C2", "property": "point defect", "of": {"defect": "Fr vacancy"}, "method": {"name": "r²SCAN supercell at one k-point, searched from several starting structures in PBEsol, corrected for its size, and set against HSE06's band edges", "program": "VASP 6.6.1, with our DFT code for the band edges and the permittivity, and pydefect 0.10.1 for the correction", "known_error": "This sort of defect wasn't checked systematically, but donors' levels deeper than 0.1 eV were 0.4 eV from measured ones on average, and anion vacancies' 0.6 eV; formation energies were 0.5 eV off for Schottky and Frenkel pairs, nearly all in halides, and a like calculation of neutral oxygen vacancies was 0.8 eV off."}, "notes": ["Charges from +3 to −1 were calculated, in a supercell of 72 atoms whose images lie 10.5 Å apart. There, at one mean-value k-point, away from Γ, VASP relaxed 14 defect structures with PBEsol, and then, with r²SCAN, the best at each charge that the defect held. A relaxation stops, often at its first step in the second functional, once it is predicted to gain under 4 meV more in the first or 8 meV in the second, and that gain is counted. One that runs out of steps may have up to 50 meV left. The size correction (after Kumagai and Oba) uses a static permittivity of 19 to 26 by axis.", "Its structure at a charge of +1 isn't described here, and may differ by bonds that are broken or made. Only the nearest neighbours are listed, so longer bonds may be left out. In such a compound of W, HSE06's gap may be too wide as well as too narrow, and the levels' depths err with it. The edges' error also passes into the formation energies of charged states, and of those with a shallow or localised carrier.", "The remaining notes are on the crystal's structure and ground state.", "Nearly all the compounds of Fr from which the hull is built are copies of like elements' compounds, so a missing competing phase is likelier than usual.", "In a wide-gap oxide of Ti, V, Nb, Ta, Mo or W, the gap in r²SCAN is typically 0 to 15% below the measured edge of absorption, by our tests."], "caution": "Some of these results are doubtful; see the notes after them.", "values": {"host_band_gap_eV": 4.39, "stable_charges": null, "transition_levels": [{"charges": "+2/+1", "above_valence_band_eV": null, "below_conduction_band_eV": null}, {"charges": "+1/-1", "above_valence_band_eV": null, "below_conduction_band_eV": null}], "formation_energy_with_fermi_level_at_valence_band_top_eV": {"+2": 0.02, "+1": null, "-1": 3.09}, "formation_energy_with_fermi_level_in_mid_gap_eV": 0.9, "growth_for_these_energies": {"favours_the_defect": "most", "chemical_potentials_from_elements_at_0_K_eV": {"Fr": -3.46}, "in_equilibrium_with": ["O₂ gas at 1000 K and 1 bar", "solid ZrO₂ from the Materials Project", "solid Fr₆W₁₁O₃₆ (structure by analogy)"]}, "opposite_growth": {"chemical_potentials_from_elements_at_0_K_eV": {"Fr": -1.59}, "in_equilibrium_with": ["elemental W", "solid ZrO₂ from the Materials Project", "solid Fr₂WO₄ (structure by analogy)"], "adds_to_formation_energy_eV": 1.87}, "unpaired_electrons": {"+2": 1, "+1": 0, "-1": 0}}, "structure": {"cell": {"a": 12.809, "b": 7.478, "c": 7.409, "beta": 124.93}, "sites": [["Fr", "4c", 0.1274, 0, 0.3775], ["Zr", "2a", 0, 0.5262, 0], ["W", "2b", 0, 0.4798, 0.5], ["W", "4c", 0.247, 0.735, 0.9796], ["O", "4c", 0.0617, 0.5257, 0.3288], ["O", "4c", 0.1214, 0.3238, 0.689], ["O", "4c", 0.1275, 0.6922, 0.6924], ["O", "4c", 0.1316, 0.3288, 0.0577], ["O", "4c", 0.1354, 0.718, 0.0659], ["O", "4c", 0.1901, 0.0125, 0.9399]], "relaxed_in": "r²SCAN", "starting_structure": "a guess, made by putting other elements into another crystal's structure, with its cell estimated from like compounds, by learned potentials and a fit to DFT's volumes"}, "ground_state": {"method": "r²SCAN", "program": "our DFT code", "energy_above_hull_meV_per_atom": 0, "magnetic_order": "none"}, "notes_on_the_results": {"notes": ["Aligned by the mean electrostatic potential, HSE06's valence-band top lies 0.71 eV below r²SCAN's, and its conduction-band bottom 0.38 eV above r²SCAN's, whose gap is 3.29 eV with the supercell's settings. These values leave out spin–orbit coupling, which narrows the ground state's gap by 0.05 eV. Unless it is said below, a deep level stays put while those edges move, so its depth changes by that edge's shift.", "At a charge of −1, its 16 nearest O (at first 3.17 to 3.81 Å away) move about 0.05 Å outwards. At a charge of +2, with one unpaired electron and 89% of the atoms' spin on two O, one O atom nearby moves 1.3 Å, and then has 1 O at 1.37 Å.", "The following capture's numbers are only for information, and aren't settled, since one of its two states is never stable. At a charge of 0 the defect can capture an electron from the conduction-band bottom, which frees 3.53 eV. The atoms then move, by 6.1 amu^½ Å in mass-weighted distance, and give 1.77 eV to phonons, so the emission peaks at 1.76 eV. Of that relaxation, 0.38 eV is the correction for the cell's size, mostly for the ions' polarisation beyond it. The motion and its forces are only those within the cell. By the forces that set off that motion, the phonons' mean energy is 48 meV, and so the Huang–Rhys factor is 37. That makes the band 0.68 eV wide at half its height in the cold, and 0.80 eV at 300 K. The two states' parabolas cross 0.44 eV up, which is the classical barrier to capture without light. Any error in HSE06's gap passes into these energies. This capture is at the level (0/−1), 0.86 eV above the valence-band top and 3.53 eV below the conduction-band bottom. That isn't among the levels above, since the state at a charge of 0 misses being stable by 0.17 eV where it comes nearest. In that state the hole traps itself. 71% of its orbital is on one O, with 8% on another O nearby. The first O's 2 bonds to W, of 1.80 to 2.14 Å, lengthen by between 0.04 and 0.24 Å, and its 3 bonds to Fr, of 3.28 to 3.87 Å, change by between −0.21 and +0.21 Å. The O moves 0.21 Å relative to those neighbours.", "The closed shell at a charge of +1 came out unstable beside a stable open one, from whose structure it wasn't started. So a lower form or spin of it may have been missed, and its energy and levels aren't settled.", "These numbers aren't settled, and are only for information. The charges that came out stable are +2 and −1. With the Fermi level at the valence-band top, the formation energy came out at 1.42 eV at a charge of +1. Counted from the valence-band top, the runs put the level (+2/−1) at 1.02 eV.", "With the Fermi level at the valence-band top, the formation energy is 2.23 eV at a charge of 0. By these runs that charge is never stable.", "O₂ is taken as no richer than at 1000 K and 1 bar, and all else is at 0 K. With the Fermi level less than 1.29 eV below the conduction-band bottom its energy is below zero, so it would form until it had pushed the Fermi level back."]}, "run_times": {"this_property": ["Our DFT code, r²SCAN single point (18 atoms, 3×3×3 k-mesh): 34 s on 4 vCPUs (Intel Xeon).", "Our DFT code, HSE06 single point with band energies (18 atoms, 16 k-points, bands at 2 k-points): 1.7 min on 16 vCPUs (Intel Xeon).", "Our DFT code, r²SCAN single point with band energies (18 atoms, 4×4×4 k-mesh, bands at 4 k-points): 93 s on 4 vCPUs (Intel Xeon).", "Our DFT code, r²SCAN DFPT Γ-point phonons, permittivity and Born charges with their ground state (18 atoms, 3×3×3 k-mesh, 4×4×4 k-mesh for the field's response in a reduced basis): 8.2 min on 16 vCPUs (AMD EPYC).", "pydefect, finite-size charge corrections, 26 runs: 1 to 4 s each on 4 vCPUs (AMD EPYC), summing to 62 s.", "Its runs, timed or not, include those on the perfect crystal, and any on an element, but not those behind its hull of competing phases."]}}